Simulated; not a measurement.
{"formula": "Ni2SiO4", "space_group": "Fd-3m", "property": "relaxed structure and ground state", "method": {"name": "revPBE", "program": "dft", "in_general": "The crystal is relaxed with density functional theory in a plane-wave PAW code, using revPBE, a GGA functional, with spin. DFT starts from a learned potential's guess (PET-MAD or PET-OMat) where that lies near the starting structure, and from the starting structure too where the guess goes far. A few collinear magnetic orders are tried wherever a moment survives, and the relaxation keeps the starting symmetry unless such an order lowers it. All this is at 0 K, for perfectly ordered crystals, without zero-point energy, spin–orbit coupling, a Hubbard U or long-range dispersion forces."}, "values": {"volume_Å3_per_atom": 9.77, "density_g_per_cm3": 5.09, "formation_energy_eV_per_atom": -1.365, "band_gap_eV": 1.32, "least_direct_gap_eV": 1.38, "magnetic_order": "antiferromagnetic", "net_spin_moment_μB_per_formula_unit": 0.0, "largest_atomic_spin_moment_μB": 1.57}, "structure": {"origin_choice": 2, "cell": {"a": 8.179}, "sites": [["Ni", "16c", 0, 0, 0], ["Si", "8b", 0.375, 0.375, 0.375], ["O", "32e", 0.2565, 0.2565, 0.2565]], "relaxed_in": "revPBE", "starting_structure": "a measured one from the Crystallography Open Database", "before_relaxation": {"space_group": "Fd-3m", "origin_choice": 2, "cell": {"a": 8.045}, "sites": [["Ni", "16c", 0, 0, 0], ["Si", "8b", 0.375, 0.375, 0.375], ["O", "32e", 0.2561, 0.2561, 0.2561]]}}, "measured": ["Measured at 293 K: a = 8.045 Å (Yamanaka, Physics and Chemistry of Minerals, 1986; COD 9005817). That crystal was made under high pressure. The relaxed volume is 5.1% larger. In the measured cell, the relaxed fractional coordinates put every atom within 0.01 Å of its measured place."], "notes_on_the_results": {"notes": ["Relaxed Ni₂SiO₄: space group Fd-3m, 14 atoms in the primitive cell, 9.77 Å³ per atom, 5.09 g/cm³", "Neighbours: Ni has 6 O at 2.10 Å [NiO₆ octahedron]. Si has 4 O at 1.68 Å [SiO₄ tetrahedron]. O has 1 Si at 1.68 Å and 3 Ni at 2.10 Å. The shortest Ni–Ni distance is 2.89 Å, Ni–Si 3.39 Å and Si–Si 3.54 Å.", "Formation energy: −1.365 eV per atom, from ferromagnetic fcc Ni (space group Fm-3m), Si (space group Fd-3m) and O₂ molecules.", "Magnetism: antiferromagnetic, with no net moment. Spins are opposed in 1/3 of the Ni–Ni pairs at 2.89 Å. The spins form (100) layers 2.0 Å apart, two up and two down. The moments within atomic spheres, whose radii are about 0.4 of each atom's shortest bond and so grow with it, are Ni ±1.57; O ±0.14 and ±0.05 μB.", "This is the lowest state found from six collinear starts. On the structure relaxed from parallel spins, rougher runs with fewer k-points give the states these energies in meV per Ni, by the share of Ni–Ni pairs that are opposed: this order (1/3 at 2.89 Å and 2/3 at 5.01 Å), −9.8; 2/3 at 2.89 Å and 1/3 at 5.01 Å, −3.6; parallel, 0; half at 2.89 Å and half at 5.01 Å, +11.3. With each relaxed and with the full k-points, this state lies 9.8 meV per Ni below parallel spins. The list leaves out further states, from +15.1 up.", "Band gap (revPBE): 1.32 eV, indirect. The least direct gap is 1.38 eV. That is in the zone of the magnetic cell, which is twice as large as the crystal's primitive cell and folds its bands."]}, "run_times": {"this_calculation": ["revPBE single point, 9 runs: from 3 s (14 atoms, 4×4×4 k-mesh, light settings) to 8 s (28 atoms, 32 k-points, spin-polarised, light settings) on 4 vCPUs (AMD EPYC), summing to 47 s.", "revPBE single point (28 atoms, 216 k-points, spin-polarised): 11 s on 16 vCPUs (AMD EPYC).", "revPBE relaxation (14 atoms, 4×4×4 k-mesh, spin-polarised, 5 steps): 5 s on 4 vCPUs (AMD EPYC).", "revPBE relaxation (28 atoms, 216 k-points, spin-polarised, 5 steps): 30 s on 16 vCPUs (AMD EPYC).", "revPBE single point with band energies, 2 runs (28 atoms, 216 k-points, spin-polarised): 18 s (bands at 28 k-points) and 30 s (bands at 65 k-points) on 16 vCPUs (AMD EPYC).", "Together these used 27 vCPU-minutes."]}}